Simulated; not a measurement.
{"film": "amorphous Ga–Zn oxide (Ga:Zn = 1:2)", "defect": "one added H", "method": "Plane-wave PAW DFT in VASP 6.6.1, with the potentials In_d, Ga_d_GW, Zn, O and H, at 450 eV, in a periodic amorphous cell of about 72 metal atoms, made self-consistent at the one k-point (¼, ¼, ¼). Each run begins with a rough one in PBEsol, which in a charged cell gives a BRMIX warning, as it starts from neutral atoms. Every run is a single point at a structure that r²SCAN relaxed in our DFT code, in a cell that a learned potential had quenched. A defect's structure is a minimum from a search about one site. It needn't be the lowest there, nor its charge the stable one. The cell has one defect for about 100 O, and a uniform background cancels any charge. Its O are matched to the perfect film's by the least movement, which also names any vacant site, and a distance from the defect is from the nearest of that site and its H. r²SCAN and LAK are meta-GGAs, and HSE06 is a screened hybrid. A quadrupole coupling, as NMR sees it, is C_Q = eQV_zz/h, where V_zz is the largest principal value in size of the electric field gradient at the nucleus, with the atoms at rest and no spin. η is that tensor's asymmetry, from 0 to 1, and near 1 the sign of C_Q means little. Q is 2.85783 for ²H, −25.58 for ¹⁷O, 772 for ¹¹⁵In, 107 for ⁷¹Ga and 122 for ⁶⁷Zn, in mb (Pyykkö, Mol. Phys. 116, 1328, 2018), the last good to 8%. The cores are frozen, so their polarisation is left out. The atoms described are any H, any hydroxyl's O, the nearest metal to any H on metal and, where electrons are trapped, the nearby metal or pair of metals whose spheres gain most s electrons in r²SCAN. Beside an H, those must also match the metals that hold the electrons in our DFT code. If that leaves no O or no metal, the most changed one is added, which is that within 4 Å whose 1s level the defect moves most, up or down. In, Ga and Zn count as bonded to O within 2.65, 2.35 and 2.5 Å, and to H within 2.45, 2.2 and 2.25, and H to O within 1.3.", "film's_making": "The film is modelled by 7 cubic, periodic and stoichiometric cells of 156 atoms, with no surface and no hydrogen of their own. A learned potential cooled each from a melt, at 30 K/ps from 1,900 to 700 K, at no pressure. Most compositions were cooled more slowly, but those like this one then tend to crystallise. 1 more of this film's cells was dropped for beginning to crystallise. r²SCAN relaxed the cells to zero pressure, though a cube keeps a shear stress of about 1 GPa, and aged them: it put a vacancy (neutral, and +2) or a proton at each O, or a hydride beside each metal atom, relaxed, undid that and relaxed again, and kept any form that was over 0.04 eV lower with no O–O or metal–metal bond. A wider search can still find lower ones. A sputtered or ALD film isn't made so, and its structure may differ.", "known_errors": "Against PySCF's r²SCAN with all electrons in 11 small molecules, the gradients at In, Ga and Zn were on average 10 to 12% too small with the usual potentials, and 2 to 4% with semicore ones, which free the next s and p shells. With either they were about 4% too small at O, and 3% too large at H. In four cells of amorphous InGaZnO₄, semicore potentials raised In's by 10%, Ga's by 9% and Zn's by 4%. No value here is corrected for that. In five defects' cells with the usual potentials, a cutoff of 600 eV or four k-points moved an element's in r²SCAN by under 1% on average. No larger cell was tried, and no second code has repeated a film.", "lab_check": "Against seven measured couplings of Zn, Ga and O in crystalline oxides and hydroxides, r²SCAN's median miss was 20%, which misses our bar of 15%, LAK's 20% and HSE06's 18%. r²SCAN's were 20 to 26% too small at three Ga, 43% at the one Zn, and up to 17% too large at three O. With semicore potentials, which we tried afterwards, its median miss was 18%. We found none at In or H, or in a film.", "series": "Quadrupole couplings: added H atoms in amorphous Ga–Zn oxide (Ga:Zn = 1:2)", "cell": {"name": "cell 1, site 117", "atoms_with_no_defect": "Ga24 Zn48 O84", "side_Å": 12.56, "film's_density_g/cm³": 5.14}, "charge": "−1", "hydrogen_is": "a hydroxyl", "atoms_within_4_Å_of_the_defect_or_described_below,_by_their_numbers_in_this_cell,_xyz_in_Å": "H 156: 0.00 0.00 0.00; O 99: -0.55 -0.81 -0.25; O 88: 0.85 1.15 0.68; Zn 33: 1.49 -0.72 1.69; Ga 16: 0.10 -1.50 -1.83; Zn 45: -1.62 -1.16 1.36; O 117: 0.71 0.10 -2.52; Zn 55: -0.59 1.50 -2.17; Zn 51: -0.56 2.31 1.31; O 106: -1.97 0.72 1.83; O 134: -0.17 -1.07 2.72; O 94: 2.75 -1.03 0.26; Ga 9: 1.86 2.37 -0.24; O 74: 1.26 -2.89 -1.52; O 83: -1.39 -2.19 -2.68; Ga 7: -3.20 1.71 0.89; O 85: 2.17 2.33 -2.12; Zn 67: -1.07 0.58 3.65; O 112: -3.00 -2.41 0.54; O 125: -2.23 3.23 0.56; O 89: -2.26 0.75 -3.19; Zn 70: -1.75 3.43 -1.45", "about_this_form": ["Its H is bonded as at charge +1, and metals nearby trap the two further electrons. Except in Ga-rich films with no In, such forms nearly always lie over their site's form at +1 in HSE06, even with the Fermi level at the conduction edge."], "nuclei": [{"nucleus": "²H of atom 156", "is": "a hydroxyl's H", "neighbours_(and_how_many_O_each_metal_has)": "nearest O at 1.010 and 1.58 Å; its O has Ga at 1.85 Å (4 O), Zn at 1.97 Å (4 O)", "C_Q_MHz": {"r²SCAN": 0.165, "LAK": 0.161, "HSE06": 0.165}, "η": {"r²SCAN": 0.1, "LAK": 0.1, "HSE06": 0.1}}, {"nucleus": "¹⁷O of atom 99", "is": "a hydroxyl's O", "neighbours_(and_how_many_O_each_metal_has)": "Ga at 1.85 Å (4 O), Zn at 1.97 Å (4 O); H at 1.010 Å", "from_the_defect_Å": 1.01, "in_the_perfect_film": "Ga at 1.88 Å (4 O), Zn at 1.92 Å (4 O), Zn at 2.05 Å (4 O), Zn at 2.18 Å (5 O)", "moved_from_there_Å": 0.81, "in_the_perfect_film_in_r²SCAN": {"C_Q_MHz": -2.32, "η": 0.54}, "C_Q_MHz": {"r²SCAN": 5.22, "LAK": 5.07, "HSE06": 5.43}, "η": {"r²SCAN": 0.66, "LAK": 0.8, "HSE06": 0.63}}, {"nucleus": "⁶⁷Zn of atom 55", "is": "a metal with a share of the trapped electrons", "neighbours": "O at 1.94 and 2.09 Å; nearest metal Zn at 2.36 Å", "from_the_defect_Å": 2.7, "in_the_perfect_film": "O at 1.87, 1.97, 2.00 and 2.05 Å; nearest metal Ga at 2.65 Å", "moved_from_there_Å": 0.9, "s_electrons_gained_in_r²SCAN": 0.16, "in_the_perfect_film_in_r²SCAN": {"C_Q_MHz": -22.7, "η": 0.23}, "C_Q_MHz": {"r²SCAN": 40.8, "LAK": 41.3, "HSE06": 41.3}, "η": {"r²SCAN": 0.87, "LAK": 0.87, "HSE06": 0.92}}, {"nucleus": "⁶⁷Zn of atom 70", "is": "a metal with a share of the trapped electrons", "neighbours": "O at 1.96, 2.07 and 2.13 Å; nearest metal Zn at 2.36 Å", "from_the_defect_Å": 4.11, "in_the_perfect_film": "O at 1.88, 1.95, 1.99 and 2.01 Å; nearest metal Zn at 2.77 Å", "moved_from_there_Å": 1.13, "s_electrons_gained_in_r²SCAN": 0.08, "in_the_perfect_film_in_r²SCAN": {"C_Q_MHz": -21.4, "η": 0.2}, "C_Q_MHz": {"r²SCAN": -24.7, "LAK": -25.4, "HSE06": -26.0}, "η": {"r²SCAN": 0.09, "LAK": 0.1, "HSE06": 0.09}}], "other_atoms_within_4_Å": {"columns": "the atom (and its neighbours), its distance from the defect in Å, C_Q in MHz in the perfect film in r²SCAN, the same here in r²SCAN, LAK and HSE06, and η here in r²SCAN", "rows": ["O 88 (GaZn2) 1.58 4.42 3.57 3.31 3.74 0.82", "Zn 33 (4 O) 2.37 36.8 33.1 33.7 33.5 0.78", "Ga 16 (4 O) 2.37 15.5 10.3 10.4 10.7 0.61", "Zn 45 (4 O) 2.42 -19.9 -12.0 -12.3 -12.7 0.36", "O 117 (Ga2Zn) 2.62 -5.49 5.70 5.39 5.89 0.52", "Zn 51 (5 O) 2.71 -32.5 24.0 24.5 24.6 0.68", "O 106 (GaZn3) 2.78 -3.37 3.31 3.19 3.40 0.74", "O 134 (Zn4) 2.93 3.28 -1.63 -1.55 -1.69 0.94", "O 94 (Zn3) 2.95 5.02 5.11 4.69 5.30 0.18", "Ga 9 (4 O) 3.02 -25.3 -18.0 -18.0 -18.8 0.71", "O 74 (Ga2Zn) 3.50 4.88 4.97 4.65 5.16 0.67", "O 83 (GaZn3) 3.73 -1.76 -2.53 -2.42 -2.60 0.96", "Ga 7 (4 O) 3.74 -8.0 -9.2 -9.1 -9.7 0.48", "O 85 (Ga3) 3.83 6.02 6.10 5.84 6.28 0.19", "Zn 67 (4 O) 3.85 31.2 32.9 33.8 33.1 0.15", "O 112 (Ga2Zn2) 3.89 1.15 0.94 0.87 0.94 0.15", "O 125 (GaZn3) 3.96 -2.35 2.34 2.22 2.49 0.35", "O 89 (GaZn3) 3.98 2.06 -2.67 -2.63 -2.77 0.44"]}, "run_times": ["r²SCAN ground state, with core levels and field gradients, in VASP, 2 runs (156 to 157 atoms): 372 to 458 s each on 16 vCPUs (AMD EPYC).", "LAK ground state, with core levels and field gradients, in VASP (157 atoms): 470 s on 16 vCPUs (Intel Xeon).", "HSE06 ground state, with core levels and field gradients, in VASP (157 atoms): 3,420 s on 16 vCPUs (AMD EPYC)."]}